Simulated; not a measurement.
{"formula": "ScCoC2", "space_group": "P4/nmm", "property": "surface energy and work function", "of": {"face": "(0 0 1)", "termination": "ScC, with C at 1.41 Å beneath it as cut"}, "method": {"name": "r²SCAN on a slab", "program": "dft", "known_error": "In our r²SCAN tests, work functions were 0.2 eV too low on average and up to 0.7 (37 faces of 16 crystals), and five elements' mean surface energies within 21% of measurement; compounds' are untested."}, "notes": ["The surface stress is rough: in our test on one face of a metal, it went from 0.8 to 1.9 N/m with the mesh and the thickness.", "The cut breaks 35.9 Sc–Sc (3.23 Å) and 17.9 Sc–C (2.20 Å) bonds per nm², for the two new faces together.", "The slab is bare and stoichiometric. A learned potential (PET-OMat) chose its cut and starting positions, from which r²SCAN relaxed it. A reconstruction may have been missed, and no other thickness was tried.", "The remaining notes are on the crystal's structure and ground state.", "A real form can lie above another if it is made at high pressure or temperature. DFT can also misrank two forms, as r²SCAN puts rutile above anatase, and hcp Co above bcc.", "r²SCAN puts the magnetic metals Cr, Fe and Co too low in energy beside many of their compounds, so one that has been made can seem unstable, most of all where that element is among its competing phases."], "structure": {"origin_choice": 2, "cell": {"a": 3.339, "c": 7.173}, "sites": [["Sc", "2c", 0.25, 0.25, 0.3459], ["Co", "2a", 0.75, 0.25, 0], ["C", "2c", 0.25, 0.25, 0.6533], ["C", "2c", 0.25, 0.25, 0.8502]], "relaxed_in": "r²SCAN", "starting_structure": "a calculated one from the Materials Project", "slab": {"atoms": 16, "thickness_A": 14.3, "surface_cell": {"a": 3.34, "b": 3.34, "gamma": 90.0}}}, "values": {"surface_energy_J_per_m2": 1.68, "work_function_eV": 3.47, "tensile_surface_stress_averaged_over_directions_N_per_m": 3.8, "outer_atoms_move_out_from_slab_middle_A": {"C": 0.03, "Sc": -0.1}}, "ground_state": {"method": "r²SCAN", "program": "dft", "energy_above_hull_meV_per_atom": 9, "magnetic_order": "none"}, "notes_on_the_results": {"notes": ["The remaining notes are on the crystal's structure and ground state.", "Another structure of this formula, one built by analogy with a form of LuCoC₂, in space group Amm2, lies 7 meV per atom below the crystal."]}, "run_times": {"this_property": ["The learned potential PET-OMat, first guess at the structure, which DFT may not use (8 atoms): 15 s on 4 vCPUs (AMD EPYC).", "The learned potential PET-OMat, screening and relaxations of candidate slabs, 3 runs (at most 112 atoms): from 34 s (1 face) to 5.6 min (13 faces) on 16 vCPUs (AMD EPYC), summing to 6.8 min.", "r²SCAN relaxation in a fixed cell, 3 runs (cell with vacuum): from 9 s (16 atoms, 121 k-points, 4 steps) to 42 s (40 atoms, 64 k-points, 6 steps) on 16 vCPUs (AMD EPYC), summing to 81 s.", "r²SCAN single point, 2 runs (cell with vacuum): 28 s (32 atoms, 136 k-points) and 41 s (40 atoms, 84 k-points) on 16 vCPUs (AMD EPYC).", "r²SCAN single point, 4 runs: from 19 s (8 atoms, 2,890 k-points) to 55 s (8 atoms, 2,436 k-points) on 4 vCPUs (AMD EPYC), summing to 2.0 min.", "Together these used 2.6 vCPU-hours.", "These runs were for 3 cuts of its faces together."]}}